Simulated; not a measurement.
{"subject": "Segregation of Ti in place of W to the (211) twin boundary of WSi2 (C11b)", "series": ["Guests in place of W at the (211) twin boundary of WSi2 (C11b), in which the guest changes", "Ti in place of W at the grain boundaries of WSi2 (C11b), in which the boundary changes"], "method": "Plane-wave PAW r²SCAN, at a cutoff of 360 eV, with no spin–orbit coupling, zero-point energy or entropy. The periodic cell has 162 sites and one guest for every 0.85 nm² of the boundary, 8.4 Å from its images. Its size is fixed, and its second boundary, whose atoms are held, is 12.9 Å away. The learned potential PET-MAD proposed forms at the boundary from 29 starts. r²SCAN relaxed 3 of those forms, mostly the likeliest to be lowest. The perfect crystal, in a cell of 81 sites, was searched likewise. Throughout, the perfect crystal included, the guest replaces one W atom. It may prefer another sort of site, which isn't compared here. A guest beside a vacancy wasn't tried, and a large one may lie lower there. Relaxations ran to 0.015 eV/Å, looser than the program's default, on 4 k-points with a Gaussian smearing of 0.25 eV. Each energy is a single point on 27 k-points, at a smearing of 0.15 eV, with a search for lower electronic states, extrapolated to no smearing. In those the program solves a few k-points and interpolates to the rest, which isn't its default, and the search's trials take a coarser mesh. The other cells' meshes are about as dense. The other methods are such single points on r²SCAN's lowest structures, scaled to their own volume of WSi2: PBEsol (330 eV, lengths × 0.9988) and RPBE (330 eV, lengths × 1.011). Neighbours are an element's atoms up to 1.25 times as far as its nearest. A segregation energy is a form's energy less that of the guest's lowest form in the perfect crystal, so a negative one means that the boundary binds it. The perfect crystal's lowest form was also relaxed in r²SCAN in a cell of 432 sites. That changes its lowest energy by -0.06 eV in r²SCAN, -0.05 eV in PBEsol and -0.04 eV in RPBE, and the segregation energies count from there. Whether the guest would dissolve or precipitate isn't tested.", "known_errors": "In our tests on 6 cases in conducting compounds, twice the area moved the lowest segregation energy by 0.03 eV on average (3% of the mean size, and at most 0.05 eV), and the change in the work of separation by 0.02 eV on average (2% of the mean size, and at most 0.03 eV). Harder searches on other potentials found a form over 0.05 eV lower, in the bulk or at the boundary, in 1 of 20 random cases, and on the faces in 1 of 20. The wider cells were of NiAl, RuAl and TiN, the searches were in those, ZrN and TaN, and neither had a silicide or an antisite. In MoSi2 and WSi2 a defect's energy can converge slowly with the cell's size. So a weak binding's sign may differ at a lower coverage. ", "lab_check": "Too few measurements could be compared to pass or fail our segregation energies in conducting compounds. Against the only one, a loosely measured free energy in NiAl, r²SCAN bound the guest too strongly, by 438% of the measured size.", "clean_boundary": {"method": "r²SCAN", "crystal": "C11b", "disorientation_deg": 42.16, "energy_J_m2": 1.596, "excess_volume_A": 0.22, "work_of_separation_J_m2": 3.33, "roomiest_hole_radius_A": 2.23, "roomiest_hole_radius_in_the_bulk_A": 1.74, "repeat_in_coincidence_cells": 1, "found_by": "A search of 1,173 trials on interatomic potentials, ranked by the learned PET-MAD, varied the grains' slide, the boundary's number of atoms and its repeat, at the crystal's composition. r²SCAN relaxed the lowest candidates, and this is the lowest of those that ended soundly, or the simplest that ties with it."}, "in_the_perfect_crystal": [{"form": "in place of W", "r²SCAN": {"site_without_the_guest": {"neighbours": "10 Si at a mean 2.61 Å and 4 W at a mean 3.21 Å", "Voronoi_volume_A3": 13.4}, "guest_to_neighbours_A": {"Si": [2.58, 2.58, 2.6, 2.6, 2.6, 2.6, 2.6, 2.6, 2.6, 2.6], "W": [3.23, 3.23, 3.23, 3.23]}, "guest_Voronoi_volume_A3": 13.2, "largest_move_of_the_host_A": 0.03, "guest_Bader_charge_e": 1.18}}], "at_the_boundary": [{"form": "in place of W, on the plane (the roomiest site)", "such_places_per_nm2": 3.51, "r²SCAN": {"site_without_the_guest": {"neighbours": "10 Si at a mean 2.65 Å and 4 W at a mean 3.30 Å", "Voronoi_volume_A3": 14.5}, "guest_to_neighbours_A": {"Si": [2.45, 2.48, 2.62, 2.62, 2.65, 2.65, 2.66, 2.73, 2.74, 2.74], "W": [3.3, 3.3, 3.36, 3.36]}, "guest_Voronoi_volume_A3": 14.2, "largest_move_of_the_host_A": 0.04, "guest_Bader_charge_e": 1.21, "segregation_energy_eV": -0.43}}, {"form": "in place of W, 1.6 Å from the plane", "such_places_per_nm2": 7.02, "r²SCAN": {"site_without_the_guest": {"neighbours": "9 Si at a mean 2.59 Å and 4 W at a mean 3.21 Å", "Voronoi_volume_A3": 14.1}, "guest_to_neighbours_A": {"Si": [2.46, 2.58, 2.58, 2.61, 2.61, 2.63, 2.64, 2.65, 2.68], "W": [3.1, 3.23, 3.24, 3.39]}, "guest_Voronoi_volume_A3": 14.3, "largest_move_of_the_host_A": 0.16, "guest_Bader_charge_e": 1.23, "segregation_energy_eV": -0.1}}, {"form": "in place of W, 3.0 Å from the plane (the tightest site)", "such_places_per_nm2": 7.02, "r²SCAN": {"site_without_the_guest": {"neighbours": "9 Si at a mean 2.59 Å and 4 W at a mean 3.22 Å", "Voronoi_volume_A3": 13.8}, "guest_to_neighbours_A": {"Si": [2.46, 2.58, 2.58, 2.59, 2.59, 2.6, 2.61, 2.62, 2.63], "W": [3.2, 3.22, 3.25, 3.27]}, "guest_Voronoi_volume_A3": 13.7, "largest_move_of_the_host_A": 0.07, "guest_Bader_charge_e": 1.2, "segregation_energy_eV": -0.02}}], "lowest_form": {"segregation_energy_eV": {"r²SCAN": -0.43, "PBEsol": -0.33, "RPBE": -0.32}, "agreement": "The methods agree on the sign. In r²SCAN, PBEsol and RPBE the boundary binds the guest. They span 0.11 eV, or 26% of the largest."}, "cohesion": {"method": "The cell is parted at the weakest cut that was found for the clean boundary (others may be as weak) by 13 Å of vacuum, with a dipole correction, and relaxed. The change in the work of separation is the guest's energy on the faces less that in its lowest form at the boundary (Rice and Wang's measure), so a positive one strengthens it and a negative one embrittles it. This is ideal brittle parting, with no plasticity, and it matters only as far as the guest gathers there. r²SCAN relaxed 2 of the potential's forms on the faces.", "lab_check": "Too few measurements could be compared to pass or fail our changes to cohesion in conducting compounds. r²SCAN had the right sign for 0 of 2 guests that mechanical tests find to strengthen NiAl's boundaries, or for 2 of 2 with the guest left where the cut finds it. No other compound was checked.", "with_the_guest_in_its_lowest_form_on_or_just_under_either_face": {"form": "in place of W, 0.3 Å beneath the outermost plane of a face that ends in Si, though open to the vacuum", "r²SCAN": {"site_without_the_guest": {"neighbours": "7 Si at a mean 2.55 Å and 2 W at a mean 3.13 Å"}, "guest_to_neighbours_A": {"Si": [2.55, 2.56, 2.6, 2.62, 2.63, 2.67, 2.7], "W": [3.27, 3.29]}, "largest_move_of_the_host_A": 0.15, "guest_Bader_charge_e": 1.27, "change_in_work_function_eV": -0.16, "segregation_energy_eV": -0.59}, "change_in_work_of_separation_eV_per_guest": {"r²SCAN": -0.16, "PBEsol": -0.17, "RPBE": -0.15}, "at_this_coverage": {"r²SCAN": {"J_m2": -0.03, "percent_of_the_clean_work": -0.9}}, "agreement": "The methods agree on the sign. In r²SCAN, PBEsol and RPBE it lowers the work of separation of the boundary. They span 0.02 eV, or 12% of the largest."}, "with_the_guest_left_where_that_cut_finds_it": "the same form"}, "structure": {"about": "The lowest form at the boundary, relaxed in r²SCAN, in Å, from the guest outwards. The boundary is normal to z.", "cell": [[9.336, 3.967, 0.0], [-2.873, 7.935, 0.0], [0.0, 0.0, 25.862]], "atoms": "Ti 0.00 0.00 0.00; Si 1.96 1.48 0.00; Si -0.17 -2.47 0.00; Si 0.79 -1.54 -1.97; Si 0.79 -1.54 1.97; Si -2.02 1.20 1.21; Si -2.03 1.20 -1.21; Si -2.37 -1.21 0.00; Si -0.24 2.71 0.00; Si 0.76 0.99 2.44; Si 0.76 0.99 -2.44; W -1.34 -0.41 -2.99; W -1.34 -0.42 2.99; W 2.96 -0.18 -1.58; W 2.96 -0.18 1.58; Si -1.37 -2.98 -2.45; Si -1.37 -2.98 2.45; Si 2.98 -2.76 -1.22; Si 2.98 -2.76 1.22; Si -1.32 2.15 3.43; Si -1.32 2.16 -3.43; Si 2.96 2.42 1.98; Si 2.96 2.42 -1.98; W -2.15 -3.96 0.00; W -4.23 -0.19 1.57; W -4.23 -0.18 -1.57; W 0.80 -4.16 -1.57; W 0.80 -4.16 1.57; W 2.16 3.99 0.00; W 1.53 -0.67 4.35; W 1.53 -0.67 -4.35; W 0.83 3.55 2.97; W 0.83 3.55 -2.97; Si 4.78 -1.21 0.00; Si -4.19 -2.76 -1.22; Si -4.19 -2.76 1.22; Si -3.47 -1.81 -3.43; Si -3.47 -1.81 3.43; Si -4.22 2.41 1.99; Si -4.22 2.41 -1.98; Si 1.52 -3.24 -3.86; Si 1.52 -3.24 3.86; Si -3.50 0.72 3.86; Si -3.50 0.73 -3.86; Si -0.62 -2.09 -4.84; Si -0.62 -2.09 4.84; Si -0.63 0.46 -5.28; Si -0.63 0.46 5.28; Si 3.70 -1.81 -3.43; Si 3.70 -1.81 3.43; Si 3.68 0.72 3.86; Si 3.68 0.72 -3.86; Si -5.20 1.48 0.00; Si 1.53 1.88 4.84; Si 1.53 1.88 -4.84; Si 2.93 4.96 2.45; Si 2.93 4.96 -2.45; W -3.49 -4.38 -2.96; W -3.49 -4.38 2.96; W -0.63 -4.64 -4.35; W -0.63 -4.64 4.35; W -2.79 -0.94 -5.78; W -2.79 -0.94 5.78; W -0.63 3.03 5.78; W -0.63 3.03 -5.78; W 3.68 3.29 4.35; W 3.68 3.30 -4.35; Si -2.79 -3.51 -5.27; Si -2.79 -3.51 5.27; Si -2.78 1.63 6.23; Si -2.78 1.63 -6.23; Si 2.25 -2.34 -6.23; Si 2.25 -2.34 6.23; Si 1.52 4.42 5.27; Si 1.52 4.43 -5.27; Si 2.24 0.20 6.70; Si 2.24 0.20 -6.70; W 0.09 -1.20 7.17; W 0.09 -1.20 -7.17; W 4.40 -0.94 -5.78; W 4.40 -0.94 5.78; Si -5.65 1.88 4.84; Si -5.65 1.88 -4.84; Si 0.09 -3.77 -6.70; Si 0.09 -3.77 6.70; Si 0.10 1.37 7.66; Si 0.10 1.37 -7.66; Si 4.40 1.63 6.23; Si 4.40 1.63 -6.23; W 2.25 2.77 7.17; W 2.25 2.77 -7.17; Si -4.94 0.20 6.70; Si -4.94 0.20 -6.70; Si -2.05 -2.59 -7.66; Si -2.05 -2.60 7.66; Si -2.07 -0.05 -8.09; Si -2.07 -0.05 8.09; Si 0.09 3.92 8.09; Si 0.09 3.92 -8.09; W -2.06 -5.17 -7.17; W -2.06 -5.17 7.17; W -2.06 2.50 8.59; W -2.06 2.50 -8.59; W 2.96 -1.47 -8.59; W 2.96 -1.47 8.59; Si 0.82 -2.86 -9.07; Si 0.79 -0.33 9.51; Si 0.82 -2.86 9.07; Si 0.79 -0.33 -9.51; Si 5.11 -0.05 -8.09; Si 5.11 -0.05 8.09; Si 2.97 1.11 -9.07; Si 2.97 1.11 9.07; Si 2.25 5.34 7.66; Si 2.25 5.34 -7.66; W -4.22 -1.47 -8.59; W -4.22 -1.47 8.59; Si -4.21 1.11 -9.07; Si -4.21 1.11 9.07; W -1.36 -1.72 9.98; W -1.36 -1.72 -9.98; W 0.80 2.25 9.98; W 0.80 2.25 -9.98; Si -1.37 -4.29 9.51; Si -1.37 -4.29 -9.51; Si 2.94 3.64 9.51; Si 2.94 3.64 -9.51; Si -1.31 0.84 10.49; Si -1.31 0.84 -10.49; Si -3.46 -3.13 10.49; Si -3.46 -3.13 -10.49; Si -3.49 -0.59 10.94; Si -3.49 -0.59 -10.94; Si -1.33 3.38 10.94; Si -1.33 3.38 -10.94; Si 3.69 -0.59 10.94; Si 3.69 -0.59 -10.94; Si 0.84 4.80 10.49; Si 0.84 4.81 -10.49; W 1.54 -1.96 11.36; W 1.54 -1.96 -11.36; W 5.83 -1.72 9.98; W 5.83 -1.72 -9.98; Si 1.51 0.62 11.72; Si 1.51 0.62 -11.72; W -3.49 2.01 11.36; W -3.49 2.01 -11.36; W 3.70 2.01 11.36; W 3.70 2.01 -11.36; Si -0.64 -3.34 11.72; Si -0.64 -3.34 -11.72; Si -0.29 -0.93 12.93; W -0.55 1.82 12.93; Si 3.66 4.59 11.72; Si 3.66 4.59 -11.72; Si -2.52 0.35 12.93; W -2.70 -2.15 12.93; Si 1.86 3.04 12.93; Si -0.37 4.31 12.93; Si 4.66 0.34 12.93; W 4.48 -2.15 12.93; Si -2.45 -4.89 12.93"}, "run_times": ["relaxations with the learned potential PET-MAD, which propose the guest's sites, 3 runs (81 to 162 atoms): 69 to 147 s each on 16 vCPUs (AMD EPYC, Intel Xeon).", "r²SCAN relaxation, 12 runs (81 to 162 atoms): 35 to 894 s each on 8 vCPUs (AMD EPYC, Intel Xeon).", "r²SCAN single point, with a search for lower electronic states, in the DFT code, 4 runs (81 atoms): 218 to 828 s each on 8 vCPUs (AMD EPYC, Intel Xeon).", "PBEsol stresses of the perfect crystal, for its lattice, in the DFT code (3 atoms): 22 s on 16 vCPUs (AMD EPYC).", "PBEsol single point, with a search for lower electronic states, in the DFT code, 4 runs (81 atoms): 87 to 191 s each on 8 vCPUs (AMD EPYC, Intel Xeon).", "RPBE stresses of the perfect crystal, for its lattice, in the DFT code (3 atoms): 25 s on 16 vCPUs (AMD EPYC).", "RPBE single point, with a search for lower electronic states, in the DFT code, 4 runs (81 atoms): 119 to 217 s each on 8 vCPUs (AMD EPYC, Intel Xeon).", "r²SCAN single point, with a search for lower electronic states, in the DFT code, 5 runs (162 atoms): 391 to 1,516 s each on 16 vCPUs (AMD EPYC, Intel Xeon).", "PBEsol single point, with a search for lower electronic states, in the DFT code, 3 runs (162 atoms): 280 to 557 s each on 16 vCPUs (AMD EPYC, Intel Xeon).", "RPBE single point, with a search for lower electronic states, in the DFT code, 3 runs (162 atoms): 222 to 342 s each on 16 vCPUs (AMD EPYC, Intel Xeon).", "r²SCAN single point, with a search for lower electronic states, in the DFT code (162 atoms): 34 s on one H200.", "PBEsol single point, with a search for lower electronic states, in the DFT code, 3 runs (162 to 432 atoms): 24 to 29 s each on one H100.", "RPBE single point, with a search for lower electronic states, in the DFT code, 3 runs (162 to 432 atoms): 21 to 33 s each on one H100.", "r²SCAN relaxation (432 atoms): 17 s on one H100.", "r²SCAN single point, with a search for lower electronic states, in the DFT code, 2 runs (432 atoms): 55 to 112 s each on one H100."]}